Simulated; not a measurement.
{"formula": "C13H14CuN4O2S", "space_group": "P-1", "property": "magnetic ground state among collinear orders", "method": {"name": "r²SCAN+rVV10", "program": "dft", "known_error": "On insulators without a U in our tests, it told rightly whether a magnet has a net moment or is an antiferromagnet in 124 of 135, missed measured ordered moments by 0.4 μB on average, and gave an order to 9 of 22 that really have none. Its competing phases and elements may have used any of our builds. Put on one zero, their energies agreed within 0.13 meV per atom in nine of ten, but about one magnetic run in fifty ended in another state."}, "notes": ["The moments are spins alone, and a site's is that within a sphere whose radius is about 0.4 of its atom's shortest bond.", "A label such as O1 counts that element's sites, in the structure's order.", "r²SCAN binds monovalent Cu in oxides too weakly against divalent Cu and the metal, by about 0.1 eV for each Cu atom in our test against measurement. So it makes Cu₂O unstable against CuO and Cu, though the real one is stable.", "Without a U, the gap in r²SCAN+rVV10 of a compound with moments on an open d shell can be several times too narrow."], "caution": "Some of these results are doubtful; see the notes after them.", "values": {"magnetic_order": "antiferromagnetic", "kind_of_order_is_decided_in_this_method": false, "net_moment_μB_per_formula_unit": 0.0, "site_moments_μB": {"Cu": [0.56, -0.56], "O1": [0.05, -0.05], "N1": [0.06, -0.06], "N4": [0.09, -0.09], "S": [0.04, -0.04]}, "list_of_orders": [{"order": "spins opposed in all of the Cu–Cu pairs at 4.55 Å, all at 6.42 Å and none at 9.26 Å", "energy_meV_per_magnetic_atom": -0.4}, {"order": "the ground state's order (spins opposed in all of the Cu–Cu pairs at 4.55 Å, all at 6.42 Å and all at 9.26 Å)", "energy_meV_per_magnetic_atom": -0.4}, {"order": "spins opposed in all of the Cu–Cu pairs at 4.55 Å, none at 6.42 Å and all at 9.26 Å", "energy_meV_per_magnetic_atom": -0.4}, {"order": "spins opposed in all of the Cu–Cu pairs at 4.55 Å, none at 6.42 Å and none at 9.26 Å", "energy_meV_per_magnetic_atom": -0.4}, {"order": "parallel spins", "energy_meV_per_magnetic_atom": 0}]}, "structure": {"cell": {"a": 7.841, "b": 9.367, "c": 9.897, "alpha": 92.58, "beta": 90.09, "gamma": 111.46}, "sites": [["Cu", "2i", 0.1269, 0.4648, 0.301], ["C", "2i", 0.0103, 0.6252, 0.1173], ["C", "2i", 0.0313, 0.2053, 0.0444], ["C", "2i", 0.0611, 0.9494, 0.3208], ["C", "2i", 0.0711, 0.2523, 0.5194], ["C", "2i", 0.11, 0.3209, 0.952], ["C", "2i", 0.1567, 0.8507, 0.9399], ["C", "2i", 0.2045, 0.6799, 0.1011], ["C", "2i", 0.2244, 0.5399, 0.7546], ["C", "2i", 0.251, 0.6462, 0.6472], ["C", "2i", 0.2752, 0.7954, 0.0103], ["C", "2i", 0.2967, 0.3863, 0.9169], ["C", "2i", 0.3545, 0.494, 0.8197], ["C", "2i", 0.4757, 0.0499, 0.6743], ["O", "2i", 0.2982, 0.619, 0.1754], ["O", "2i", 0.4004, 0.152, 0.7384], ["N", "2i", 0.05, 0.4787, 0.7893], ["N", "2i", 0.0911, 0.1629, 0.6136], ["N", "2i", 0.0982, 0.7518, 0.5068], ["N", "2i", 0.1016, 0.6634, 0.6076], ["H", "2i", 0.0104, 1.0315, 0.2777], ["H", "2i", 0.1177, 0.1578, 0.0977], ["H", "2i", 0.1176, 0.897, 0.2405], ["H", "2i", 0.1701, 0.0098, 0.3943], ["H", "2i", 0.2206, 0.1745, 0.6455], ["H", "2i", 0.2178, 0.9431, 0.8721], ["H", "2i", 0.3825, 0.7034, 0.6012], ["H", "2i", 0.3715, 0.9714, 0.6051], ["H", "2i", 0.3964, 0.3493, 0.9656], ["H", "2i", 0.422, 0.8445, 0.9948], ["H", "2i", 0.4022, 0.8876, 0.3824], ["H", "2i", 0.4973, 0.5408, 0.7919], ["H", "2i", 0.4868, 0.0175, 0.2511], ["H", "2i", 0.4957, 0.7559, 0.2282], ["S", "2i", 0.2719, 0.3667, 0.439]], "relaxed_in": "r²SCAN+rVV10", "starting_structure": "a measured one from the Crystallography Open Database"}, "ground_state": {"method": "r²SCAN+rVV10", "program": "dft", "energy_above_hull_meV_per_atom": 237}, "notes_on_the_results": {"notes": ["By their coarse meshes of k-points, the list's energies can be several meV off.", "The lowest orders that were compared lie within 1 meV per magnetic atom of each other, so in this method the crystal would order only below about 10 K, if at all, unless other pairs of spins couple more strongly.", "The magnetic order is undecided, since the lowest states are too close to rank with confidence. One of them has a net moment of 1.0 μB per formula unit, and the values are for another. Spins are opposed in all of the Cu–Cu pairs at 4.55 Å and in all at 6.42 Å. The spins form alternating (001) layers, 3.9 to 6.0 Å apart.", "This is the lowest state found from 17 collinear starts. The list's distances and energies, per Cu, are from rougher runs with fewer k-points, on the structure relaxed from parallel spins. With the full k-points, and relaxed only where that promised a gain, this state lies 0.4 meV per Cu below parallel spins. Relaxing this order promised next to no gain, so its structure is the one to which the parallel start relaxed. The gap depends on the order: in r²SCAN+rVV10 and on the same k-points, another state, with a net moment of 1.0 μB per formula unit, has a gap that is 0.07 eV narrower. The list leaves out further states, from −0.2 up."]}}